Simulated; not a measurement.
{"formula": "Cu3PS4", "space_group": "Pmn2_1", "property": "piezoelectric response", "method": {"name": "r²SCAN, from the Berry phases and stresses of strained cells, the Born charges and the vibrations at Γ, at 0 K", "program": "dft", "known_error": "In our tests of r²SCAN on three crystals like wurtzite, d₃₃ was 2 to 20% from the measured one, and a soft crystal's coefficients, or those whose electrons' and atoms' parts largely cancel, can be much further off."}, "notes": ["The coefficients are the independent ones of one domain, in Voigt's notation, with x along a and y in the plane of a and b. e is for a held strain, and d for a free crystal.", "The remaining notes are on the crystal's structure and ground state.", "r²SCAN puts Cu's and Ag's filled d levels too high, so such a compound's gap is typically 0.6 to 1.1 eV too narrow, and can close."], "values": {"largest_longitudinal_e_C_per_m2": 0.23, "largest_longitudinal_d_pC_per_N": 1.9, "largest_shear_d_pC_per_N": 2.5, "size_of_hydrostatic_d_pC_per_N": 0.1, "largest_longitudinal_g_mV_m_per_N": 20.5, "largest_thickness_coupling_k2_percent": 0.3, "largest_shear_thickness_coupling_k2_percent": 0.4, "largest_clamped_film_e31f_C_per_m2": 0.18, "largest_harvesting_figure_GPa": 0.3, "e_C_per_m2": {"e15": -0.01, "e24": 0.05, "e31": 0.1, "e32": 0.11, "e33": -0.23}, "d_pC_per_N": {"d15": -0.3, "d24": 1.4, "d31": 0.9, "d32": 1.1, "d33": -1.9}, "elastic_constants_GPa": {"C11": 134, "C12": 66.6, "C13": 50.2, "C22": 138, "C23": 54.3, "C33": 181, "C44": 33.9, "C55": 35.5, "C66": 36.0}}, "structure": {"cell": {"a": 7.219, "b": 6.291, "c": 6.039}, "sites": [["Cu", "2a", 0, 0.1514, 0], ["Cu", "4b", 0.247, 0.3248, 0.4923], ["P", "2a", 0, 0.8256, 0.5026], ["S", "2a", 0, 0.1355, 0.6231], ["S", "2a", 0, 0.8213, 0.1581], ["S", "4b", 0.2372, 0.668, 0.6182]], "relaxed_in": "r²SCAN", "starting_structure": "a measured one from the Crystallography Open Database"}, "ground_state": {"method": "r²SCAN", "program": "dft", "energy_above_hull_meV_per_atom": 0, "magnetic_order": "none"}, "notes_on_the_results": {"notes": ["The longitudinal e is largest in size along c, at −0.23 C/m². Of that, +0.41 comes from the electrons with the atoms held, and −0.64 from the atoms' shifts, to which the vibration at 468 cm⁻¹ (59% P and 41% S, by kinetic energy) gives −0.40.", "A plate's most nearly longitudinal thickness vibration has a coupling k² of up to 0.3%, with the plate's normal along c. Along it, the static permittivity with the cell held is 10.2, and the stiffness against stretching is 181 GPa. A shear thickness vibration's k² is up to 0.4%, with the normal along (x, y, z) = (0.00, 0.57, 0.82).", "In a film that its substrate holds in the plane, the transverse coefficient e₃₁,f, which is the charge on its faces for a stretch in the plane, is up to 0.18 C/m² in size, with the film's normal along c. The harvesting figure e₃₁,f²/ε is up to 0.3 GPa, with the normal along c, where the film's relative permittivity is 10.2.", "In size, the largest longitudinal d is 1.9 pC/N, along c. The largest voltage coefficient g of a plate with electrodes on its faces, which is d over the free crystal's permittivity, both along its normal, is 20.5 mV m/N, along c. The largest shear coefficient of any cut is 2.5 pC/N in size, with the field along (x, y, z) = (0.00, 0.53, 0.85), and the shear in a plane that contains the field. The hydrostatic coefficient, which is the polarisation that an equal pressure on all sides gives, is 0.1 pC/N in size. For a field along the polar axis, in whichever sense gives the larger result, the least of the three principal strain coefficients is −1.1 pC/N."]}, "run_times": {"this_property": ["r²SCAN DFPT Γ-point phonons, permittivity and Born charges with their ground state (16 atoms, 96 k-points, 800-point k-mesh for the field's response in a reduced basis): 28 min on 16 vCPUs (Intel Xeon).", "r²SCAN single point with Berry-phase polarisation (16 atoms, 180 k-points): 58 s on 4 vCPUs (AMD EPYC).", "r²SCAN single point with Berry-phase polarisation, 6 runs (16 atoms, 180 k-points): 33 to 65 s each on 16 vCPUs, summing to 4.1 min.", "Together these used 8.5 vCPU-hours."]}}